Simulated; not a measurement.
{"formula": "Tm3Os", "space_group": "Pnma", "property": "plasma frequency and Fermi velocity", "method": {"name": "r²SCAN", "program": "Our DFT code and BoltzTraP2 26.3.1", "known_error": "In our tests on 28 metals, its plasma frequencies missed the measured ones by 13% in the median and were mostly too high, most of all in the magnets Fe and FeSn, at 1.7 and 2.6 times the measured."}, "notes": ["BoltzTraP2 interpolated the bands from 1600 irreducible k-points. The sums over the Fermi surface are at 300 K, without spin–orbit coupling. The plasma frequency is Drude's, unscreened. All electrons are taken to have one mean free path λ, which isn't calculated. Correlations that make electrons heavier are left out.", "The remaining notes are on the crystal's structure and ground state.", "Tm is calculated as trivalent, with its 4f electrons held in the core, so their moment and levels are left out. Its PAW file is pslibrary's, regenerated with an added f projector that was set by agreement with VASP.", "The ground state's values with spin–orbit coupling are our DFT code's without it, plus the changes that VASP finds in r²SCAN, since our DFT code can't add it with our PAW files that hold 4f electrons in the core."], "structure": {"cell": {"a": 7.285, "b": 8.846, "c": 6.202}, "sites": [["Tm", "4c", 0.0406, 0.25, 0.1265], ["Tm", "8d", 0.1739, 0.0626, 0.6679], ["Os", "4c", 0.3831, 0.25, 0.9642]], "relaxed_in": "r²SCAN", "starting_structure": "a calculated one from the Materials Project"}, "values": {"plasma_frequency_eV": 2.05, "rms_fermi_velocity_1e5_m_per_s": 2.57, "resistivity_times_mean_free_path_1e-16_ohm_m2": 32.8, "lowest_plasma_frequency_eV": 2.01, "highest_plasma_frequency_eV": 2.11, "resistivity_times_mean_free_path_along_best_axis_1e-16_ohm_m2": 31.1, "resistivity_times_mean_free_path_along_worst_axis_1e-16_ohm_m2": 35.9}, "ground_state": {"method": "r²SCAN", "program": "our DFT code", "energy_above_hull_meV_per_atom": 0, "magnetic_order_without_4f_moments": "none"}, "notes_on_the_results": {"notes": ["The plasma frequency is 2.11 eV along b, 2.03 along a and 2.01 along c, with a root mean square of 2.05. On their own k-mesh, these sums have 0.61 states per eV and atom at the Fermi level.", "The resistivity times λ is 31.1 × 10⁻¹⁶ Ω m² along b, 31.8 along c and 35.9 along a, with a harmonic mean of 32.8."]}, "run_times": {"this_property": ["Our DFT code, r²SCAN single point with band energies, 10 runs (16 atoms, 120 k-points): from 14 s (bands at 42 k-points) to 94 s (bands at 320 k-points) on 16 vCPUs (AMD EPYC), summing to 8.0 min.", "BoltzTraP2, band interpolation and Boltzmann transport, 5 runs (16 atoms, 11 bands): from 3 s (42 irreducible k-points) to 22 s (1,600 irreducible k-points) on 4 vCPUs (AMD EPYC), summing to 36 s.", "Together these used 2.2 vCPU-hours."]}}